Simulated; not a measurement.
{"formula": "SiC", "space_group": "R3m", "property": "point defect", "of": {"defect": "N on C's site", "site": ["C", "3a", 0, 0, 0.4723]}, "method": {"name": "DD-RSH-CAM supercell at one k-point, with the atoms held where r²SCAN left them after a search in PBEsol, and corrected for its size", "program": "VASP 6.6.1, with our DFT code for the band gap and the permittivities, and pydefect 0.10.1 for the correction", "known_error": "Seventeen donors' levels were 0.19 eV from measured ones on average, but the six deeper than 0.1 eV were 0.4 off and the worst 1.7."}, "notes": ["The exact exchange is cut off at 7.4 Å, the radius of a sphere of the supercell's volume, but the nearest images lie only 9.2 Å apart. A bond's or an ion's electrons spread over an Å or two, so they partly exchange with their own copies, which lowers the valence band, and can put a level in DD-RSH-CAM too high in the gap by perhaps 0.2 eV.", "The remaining notes are on the crystal's structure and ground state.", "The gap in r²SCAN is typically 20 to 30% too narrow, by our tests."], "caution": "Some of these results are doubtful; see the notes after them.", "structure": {"cell": {"a": 3.078, "c": 68.004}, "sites": [["Si", "3a", 0, 0, 0], ["Si", "3a", 0, 0, 0.0741], ["Si", "3a", 0, 0, 0.1482], ["Si", "3a", 0, 0, 0.2223], ["Si", "3a", 0, 0, 0.2963], ["Si", "3a", 0, 0, 0.4445], ["Si", "3a", 0, 0, 0.5926], ["Si", "3a", 0, 0, 0.7037], ["Si", "3a", 0, 0, 0.8519], ["C", "3a", 0, 0, 0.0278], ["C", "3a", 0, 0, 0.1019], ["C", "3a", 0, 0, 0.1759], ["C", "3a", 0, 0, 0.25], ["C", "3a", 0, 0, 0.3241], ["C", "3a", 0, 0, 0.4723], ["C", "3a", 0, 0, 0.6205], ["C", "3a", 0, 0, 0.7316], ["C", "3a", 0, 0, 0.8797]], "relaxed_in": "r²SCAN", "starting_structure": "a measured one from the Crystallography Open Database"}, "values": {"stable_charges": null, "transition_levels": null}, "ground_state": {"method": "r²SCAN", "program": "our DFT code", "energy_above_hull_meV_per_atom": 0, "magnetic_order": "none"}, "notes_on_the_results": {"notes": ["Charges from +1 to −1 were calculated, in a supercell of 162 atoms whose images lie 9.2 Å apart. There, at one mean-value k-point, away from Γ, VASP relaxed twelve defect structures with PBEsol, and then, with r²SCAN, the best at each charge that the defect held. A relaxation stops, often at its first step in the second functional, once it is predicted to gain under 4 meV more in the first or 8 meV in the second, and that gain is counted. One that runs out of steps may have up to 50 meV left. The size correction (after Kumagai and Oba) uses a static permittivity of 9.8 to 10.3 by axis. Of three sites it is on the one that is lowest at a charge of +1, by 0.04 and 0.07 eV in PBEsol. Its other charges were started only there, and on another site its levels may differ. Of the nine sites that C has, only three were calculated.", "VASP then ran DD-RSH-CAM on two of the defect's structures and on the perfect cell, with the atoms held. Those are the states that were stable in r²SCAN or might become so, and the hybrid hasn't tested any other charge. The valence-band top is the perfect cell's highest level, moved by r²SCAN's step from its k-point to the true top, and the gap of 3.1 eV is DD-RSH-CAM's by our DFT code. DD-RSH-CAM's share of exact exchange falls from 100% at short range to 15% at long range, which is the inverse of the crystal's electronic permittivity, and is half way between at 0.3 Å.", "Its levels in DD-RSH-CAM aren't settled, since the exact exchange reaches too far for a supercell of this shape.", "Counting from the valence-band top, the study from r²SCAN's energies, in HSE06's gap of 2.9 eV, has (+1/0) shallow, about 0.055 eV from the conduction-band bottom by a hydrogen-like model.", "These further numbers aren't settled. By DD-RSH-CAM's own states, at +1 and 0, the charge is +1 throughout the gap."]}, "run_times": {"this_property": ["Our DFT code, r²SCAN DFPT permittivity and Born charges with their ground state (18 atoms, 64 k-points, further k-points of its own for the field's response): 14 s on 16 vCPUs (AMD EPYC).", "Our DFT code, RPA@r²SCAN dielectric matrix at one q-point with its ground state (18 atoms, 16 k-points, 776 empty bands, 150 eV screening cutoff): 15 s on 16 vCPUs (AMD EPYC).", "Our DFT code, DD-RSH-CAM single point (18 atoms, 64 k-points): 27 s on 16 vCPUs (Intel Xeon 6975P-C).", "Our DFT code, DD-RSH-CAM's screened stand-in single point with band energies (18 atoms, 64 k-points, bands at 2 k-points): 57 s on 16 vCPUs (Intel Xeon).", "Our DFT code, r²SCAN single point (18 atoms, 64 k-points): 4 s on 4 vCPUs (Intel Xeon 6975P-C).", "Our DFT code, HSE06 single point with band energies (18 atoms, 64 k-points, bands at 2 k-points): 58 s on 16 vCPUs (Intel Xeon).", "Our DFT code, r²SCAN single point with band energies (18 atoms, 100 k-points, bands at 4 k-points): 8 s on 4 vCPUs (AMD EPYC).", "Our DFT code, r²SCAN DFPT Γ-point phonons, permittivity and Born charges with their ground state (18 atoms, 64 k-points, further k-points of its own for the field's response): 91 s on 4 vCPUs (Intel Xeon 6975P-C).", "pydefect, finite-size charge corrections, 15 runs: 2 to 4 s each on 4 vCPUs, summing to 45 s.", "Its runs, timed or not, include those on the perfect crystal, and the semilocal search for the defect's structures."]}}